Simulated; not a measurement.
{"formula": "Sr6Pd3Ag", "space_group": "P2_1/m", "property": "plasma frequency and Fermi velocity", "method": {"name": "r²SCAN", "program": "The DFT code and BoltzTraP2 26.3.1", "known_error": "In our tests on 28 metals, its plasma frequencies missed the measured ones by 13% in the median and were mostly too high, most of all in the magnets Fe and FeSn, at 1.7 and 2.6 times the measured."}, "notes": ["BoltzTraP2 interpolated the bands from 1705 irreducible k-points. The sums over the Fermi surface are at 300 K, without spin–orbit coupling. The plasma frequency is Drude's, unscreened. All electrons are taken to have one mean free path λ, which isn't calculated. Correlations that make electrons heavier are left out."], "structure": {"cell": {"a": 11.168, "b": 4.327, "c": 15.267, "beta": 110.06}, "sites": [["Sr", "2e", 0.016, 0.25, 0.1142], ["Sr", "2e", 0.2438, 0.25, 0.8147], ["Sr", "2e", 0.3339, 0.25, 0.5933], ["Sr", "2e", 0.3493, 0.25, 0.3306], ["Sr", "2e", 0.6361, 0.25, 0.9198], ["Sr", "2e", 0.9382, 0.25, 0.5914], ["Pd", "2e", 0.1718, 0.25, 0.9867], ["Pd", "2e", 0.5869, 0.25, 0.5234], ["Pd", "2e", 0.8387, 0.25, 0.3505], ["Ag", "2e", 0.5737, 0.25, 0.2328]], "relaxed_in": "r²SCAN", "starting_structure": "a calculated one from the Alexandria database"}, "values": {"plasma_frequency_eV": 1.75, "rms_fermi_velocity_1e5_m_per_s": 2.98, "resistivity_times_mean_free_path_1e-16_ohm_m2": 51.7, "lowest_plasma_frequency_eV": 1.45, "highest_plasma_frequency_eV": 1.9, "resistivity_times_mean_free_path_along_best_axis_1e-16_ohm_m2": 44.4, "resistivity_times_mean_free_path_along_worst_axis_1e-16_ohm_m2": 72.7}, "ground_state": {"method": "r²SCAN", "program": "dft", "energy_above_hull_meV_per_atom": 56, "magnetic_order": "none"}, "notes_on_the_results": {"notes": ["The plasma frequency is 1.90 eV along b, 1.85 normal to the bc plane and 1.45 along c, with a root mean square of 1.75. On their own k-mesh, these sums have 0.45 states per eV and atom at the Fermi level.", "The resistivity times λ is 44.4 × 10⁻¹⁶ Ω m² along b, 45.9 at 4° from the normal to the bc plane and 72.7 at 4° from c, with a harmonic mean of 51.7."]}, "run_times": {"this_property": ["r²SCAN single point with band energies, 11 runs (20 atoms, 72 k-points): from 24 s (bands at 39 k-points) to 6.2 min (bands at 320 k-points) on 16 vCPUs, summing to 22 min.", "BoltzTraP2, band interpolation and Boltzmann transport, 5 runs (20 atoms, 9 bands): from 2 s (39 irreducible k-points) to 11 s (1,705 irreducible k-points) on 4 vCPUs (AMD EPYC), summing to 21 s.", "Together these used 5.9 vCPU-hours."]}}